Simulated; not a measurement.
{"formula": "Nb3B2", "space_group": "P4/mbm", "property": "dilute substitutional solute", "of": {"solute": "Cu"}, "method": {"name": "r²SCAN supercell, relaxed in a fixed cell and corrected for its strain", "program": "dft", "known_error": "In pure non-magnetic metals, plain r²SCAN missed 22 measured heats of solution by 0.13 eV on average and up to 0.5, 32 changes of volume by 0.6 Å³ and up to 3.8, with transition metals' the worst, and 18 bindings with a vacancy by 0.07 eV and up to 0.2, and all three heats at saturation were 0.3 to 0.7 eV too high; no compound was checked."}, "notes": ["One atom of Cu took the place of one of B or Nb in a supercell of 60 atoms that repeats every 9.4 Å, and the atoms were relaxed in the fixed cell. Each of three unlike sites was calculated.", "No site between the atoms was calculated. Each relaxation kept its starting symmetry, so a lower form with less would have been missed. Zero-point motion and the entropy of vibrations are left out.", "An element's sites are numbered in the order in which the structure lists them."], "values": {"replaces": "B", "heat_of_solution_from_its_element_eV": 0.99, "chemical_potential_of_the_replaced_atom_for_that_heat_from_its_element_eV": -1.78, "heat_of_solution_at_saturation_eV": 1.02, "change_of_volume_Å3_per_solute_atom": 7.7}, "structure": {"cell": {"a": 6.206, "c": 3.296}, "sites": [["Nb", "2a", 0, 0, 0], ["Nb", "4h", 0.1784, 0.6784, 0.5], ["B", "4g", 0.3946, 0.8946, 0]], "relaxed_in": "r²SCAN", "starting_structure": "a calculated one from the Materials Project"}, "ground_state": {"method": "r²SCAN", "program": "dft", "energy_above_hull_meV_per_atom": 0, "magnetic_order": "none"}, "notes_on_the_results": {"notes": ["Its heat of solution on B is 0.99 eV, counted from fcc Cu (space group Fm-3m). That is for the growth of the host that favours the solute most, with a chemical potential, counted from the element at 0 K, of −1.78 eV for B, in equilibrium with elemental Nb. It would be 1.19 eV on Nb1 and 3.57 eV on Nb2, in the growth that favours each. So those differences aren't site preferences. In a growth in which the host is poorest in B, the Cu prefers the site of B to that of Nb1 by 0.36 eV. In a growth in which the host is poorest in Nb, the Cu prefers the site of Nb1 to that of B by 0.05 eV. At saturation the heat on B is 1.02 eV, with chemical potentials, counted from the elements at 0 K, of −0.03 eV for Cu and −1.78 eV for B, in equilibrium with elemental Nb and solid NbCu₂ (structure by analogy). That heat depends on how stable solid NbCu₂ really is, for which only a predicted structure was used. The higher that is, the less dissolves.", "Relaxing moves the nearest atom, B, by 0.14 Å outwards. By the cell's stress and the host's bulk modulus, each atom of Cu would swell the crystal by 7.7 Å³, or 60% of a mean atom's volume. For the fixed cell's strain, 0.04 eV has been taken off its energy there. For so large a misfit, larger cells changed the heats by up to 0.2 eV in our tests. The Cu has next to no moment."]}, "run_times": {"this_property": ["Choice of a supercell: 2 s on 16 vCPUs (AMD EPYC).", "r²SCAN single point, 9 runs: from 25 s (10 atoms, 1,080 k-points) to 4.5 min (60 atoms, 180 k-points) on 16 vCPUs (AMD EPYC), summing to 17 min.", "r²SCAN relaxation in a fixed cell, 6 runs (60 atoms, 24 k-points): from 31 s (4 steps) to 93 s (5 steps) on 16 vCPUs (AMD EPYC), summing to 5.9 min.", "Together these used 6.0 vCPU-hours.", "Its runs, timed or not, include those on the perfect crystal, but not any shared ones behind its elements' energies and its competing phases."]}}